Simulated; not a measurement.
{"formula": "Ca2LaNi2Pt7", "space_group": "R-3m", "property": "magnetic moments under pressure", "method": {"name": "r²SCAN, from cells of slightly less and more volume with the shape and atoms relaxed, at 0 K", "program": "dft", "known_error": "In our tests of r²SCAN on three strongly magnetic metals, the net moment's fall with pressure was within 12% of the measured one in two of them, but three times too small in YFe₂, and in 29 crystals whose d ln m/d ln V was 1 or more, another meta-GGA found no magnetic order in half, and typically differed by a factor of two in the rest."}, "notes": ["The values leave out spin–orbit coupling.", "The remaining notes are on the crystal's structure and ground state.", "r²SCAN can give a metal moments that are too large, or that the real one lacks, and can choose the wrong order."], "values": {"log_moment_slope_with_log_volume": 2.86, "hydrostatic_bulk_modulus_GPa": 158}, "structure": {"cell": {"a": 5.379, "c": 25.519}, "sites": [["Ca", "6c", 0, 0, 0.1425], ["La", "3a", 0, 0, 0], ["Ni", "6c", 0, 0, 0.3329], ["Pt", "3b", 0, 0, 0.5], ["Pt", "18h", 0.1658, 0.8342, 0.2539]], "relaxed_in": "r²SCAN", "starting_structure": "a calculated one from the Open Quantum Materials Database"}, "ground_state": {"method": "r²SCAN", "program": "dft", "energy_above_hull_meV_per_atom": 6, "magnetic_order": "antiferromagnetic"}, "notes_on_the_results": {"notes": ["With 2% less and more volume (steps of 0.02 in ln V), and the shape and atoms relaxed, in the same magnetic order, the pressure changes by +3.32 and −3.00 GPa, which is a bulk modulus of 158 GPa. Each 1% of volume changes a by 0.32% and c by 0.35%.", "The integral of the spin density's size, which is 0.16 μB per atom, changes by −5.78% when squeezed and by +5.67% when stretched, so d ln m/d ln V is 2.86."]}, "run_times": {"this_property": ["r²SCAN relaxation in a fixed cell, 5 runs (24 atoms, 256 k-points, spin-polarised): from 68 s (2 steps) to 2.3 min (3 steps) on 16 vCPUs, summing to 9.0 min."]}}